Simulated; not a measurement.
{"formula": "ScCr2C2", "space_group": "Fddd", "property": "relaxed structure and formation energy", "method": {"name": "r²SCAN", "program": "dft", "known_error": "On magnetic metals in our tests, it missed measured formation enthalpies by 0.08 eV per atom and volumes by 2% on average. Its competing phases and elements may have used any of our builds. Put on one zero, their energies agreed within 0.13 meV per atom in nine of ten, but about one magnetic run in fifty ended in another state."}, "notes": ["A learned potential took the relaxation's first steps, and DFT finished it. No distortion of lower symmetry was looked for, except any that an order of spins or orbitals brings, so the crystal may be unstable against one.", "The hull is built from a list of measured and predicted phases of these elements, in the same method. Most of those were relaxed by a learned potential and then loosely by DFT, which in a few left the potential's cell as it was.", "In our tests the cohesive energies of 22 transition metals missed by 0.4 eV per atom on average, and a compound carries its elements' errors in proportion.", "The states at the Fermi level are averaged over about 0.1 eV.", "The formation energy is relative to hcp Sc (ferromagnetic in r²SCAN, unlike the real metal; the moments lower that metal by about 40 meV per Sc atom), antiferromagnetic bcc Cr and graphite.", "Our list of phases has no other structure of this formula, so none was compared.", "r²SCAN puts the magnetic metals Cr, Fe and Co too low in energy beside many of their compounds, so one that has been made can seem unstable, most of all where that element is among its competing phases. In our tests, the formation energies of CoSb, Co₂P, Zr₂Co, HfCo₂, FeGe, FeSi and Cr₃Si lay about 0.1 to 0.2 eV per atom above measured ones, but those of Pt's alloys with Cr or Fe (CrPt₃, FePt, FePt₃ and Fe₃Pt) lay about as far below.", "r²SCAN can give a metal moments that are too large, or that the real one lacks, and can choose the wrong order."], "structure": {"origin_choice": 2, "cell": {"a": 6.469, "b": 8.177, "c": 8.419}, "sites": [["Sc", "8a", 0.125, 0.125, 0.125], ["Cr", "16g", 0.125, 0.125, 0.49], ["C", "16f", 0.125, 0.4106, 0.125]], "relaxed_in": "r²SCAN", "before_relaxation": {"source": "a calculated one from the Alexandria database", "space_group": "Fddd", "origin_choice": 2, "cell": {"a": 6.505, "b": 8.173, "c": 8.429}, "sites": [["Sc", "8a", 0.125, 0.125, 0.125], ["Cr", "16g", 0.125, 0.125, 0.489], ["C", "16f", 0.125, 0.4115, 0.125]]}}, "values": {"formation_energy_eV_per_atom": -0.237, "energy_above_hull_meV_per_atom": 73, "cohesive_energy_eV_per_atom": 5.48, "band_gap_eV": 0.0, "states_at_fermi_level_per_eV_per_atom": 0.4, "unenhanced_sommerfeld_coefficient_mJ_per_K2_per_mol_of_atoms": 0.95, "density_g_per_cm3": 5.16, "volume_Å3_per_atom": 11.13, "magnetic_order": "antiferromagnetic", "kind_of_order_is_decided_in_this_method": true, "net_moment_μB_per_formula_unit": 0.0, "dimensions_of_bonding": 3, "is_polar": false, "nearest_neighbours_Å": {"Cr–C": 1.91, "Sc–C": 2.34}, "neighbours": {"Sc": "6 C (2 at 2.34 and 4 at 2.67 Å, the nearest two 180° apart), 6 Cr (4 at 2.78 and 2 at 3.07 Å) and 4 Sc at 3.35 Å [ScC₆ octahedron, uneven bonds, angles 76 to 105°]", "Cr": "4 C (2 at 1.91 and 2 at 2.09 Å), 3 Cr (1 at 2.27 and 2 at 2.61 Å) and 3 Sc (2 at 2.78 and 1 at 3.07 Å) [CrC₄ tetrahedron, angles 99 to 119°]", "C": "4 Cr (2 at 1.91 and 2 at 2.09 Å) and 3 Sc (1 at 2.34 and 2 at 2.67 Å)"}, "lowest_mixture_of_other_formulas": [{"formula": "Sc2Cr2C3", "space_group": "C2/m", "share_of_atoms": 0.7, "formation_energy_eV_per_atom": -0.442, "structure_is_by_analogy": true}, {"formula": "Cr3C2", "space_group": "Pnma", "share_of_atoms": 0.25, "formation_energy_eV_per_atom": -0.004, "structure_is_from": "the Materials Project"}, {"formula": "Cr", "share_of_atoms": 0.05}], "energy_above_that_mixture_meV_per_atom": 73}, "notes_on_the_results": {"notes": ["Through its 6 C, Sc shares edges with 4 Sc and 6 Cr, and corners with 4 Sc (Sc–C–Sc 167°) and 12 Cr. Through its 4 C, Cr shares edges with 3 Sc and 3 Cr, and corners with 6 Sc and 6 Cr (Cr–C–Cr 114 to 162°)."]}, "run_times": {"relaxation_and_ground_state": ["The learned potential PET-OMat, first guess at the structure, which DFT may not use (10 atoms): 8 s on 4 vCPUs (AMD EPYC).", "r²SCAN single point, 6 runs (10 atoms): from 9 s (288 k-points, light settings) to 25 s (288 k-points, spin-polarised, light settings) on 4 vCPUs, summing to 1.9 min.", "r²SCAN single point, 13 runs (spin-polarised): from 9 s (10 atoms, 288 k-points, light settings) to 25 s (20 atoms, 144 k-points, light settings) on 16 vCPUs (AMD EPYC), summing to 3.5 min.", "r²SCAN relaxation, 7 runs (spin-polarised): from 10 s (10 atoms, 7×7×7 k-mesh, 6 steps) to 33 s (20 atoms, 192 k-points, 6 steps) on 16 vCPUs (AMD EPYC), summing to 2.1 min.", "r²SCAN single point, 2 runs (spin-polarised, light settings): 24 s (20 atoms, 144 k-points) and 38 s (10 atoms, 288 k-points) on 16 vCPUs (AMD EPYC).", "r²SCAN single point, 2 runs (10 atoms, 288 k-points, spin-polarised, light settings): 3.3 to 3.9 min each on 4 vCPUs (Intel Xeon).", "r²SCAN single point with band energies (10 atoms, 768 k-points, bands at 366 k-points, spin-polarised): 37 s on 16 vCPUs (AMD EPYC).", "Together these used 2.6 vCPU-hours."]}}